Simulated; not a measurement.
{"formula": "CrPd14Cu", "space_group": "P4/mmm", "property": "magnetic ground state among collinear orders", "method": {"name": "r²SCAN", "program": "dft", "known_error": "On metals of V to Ni other than oxides and halides in our tests, it told rightly whether a magnet has a net moment or is an antiferromagnet in 82 of 96, made strong magnets' net moments 14% too large on average, and gave moments to 13 of 22 that have no magnetic order. Its competing phases and elements may have used any of our builds. Put on one zero, their energies agreed within 0.13 meV per atom in nine of ten, but about one magnetic run in fifty ended in another state."}, "notes": ["The moments are spins alone, and a site's is that within a sphere whose radius is about 0.4 of its atom's shortest bond.", "A label such as Pd1 counts that element's sites, in the structure's order.", "The polarisation is averaged over about 0.1 eV.", "Moments that are too large can reverse the polarisation's sign, as they do in iron.", "r²SCAN puts the magnetic metals Cr, Fe and Co too low in energy beside many of their compounds, so one that has been made can seem unstable, most of all where that element is among its competing phases.", "In our tests r²SCAN made most magnetic metals' net moments too large, a few by over half. A weak moment can be several times too large, and even a large one may not be real."], "caution": "Some of these results are doubtful; see the notes after them.", "structure": {"cell": {"a": 5.501, "c": 7.763}, "sites": [["Cr", "1a", 0, 0, 0], ["Pd", "1b", 0, 0, 0.5], ["Pd", "1d", 0.5, 0.5, 0.5], ["Pd", "2e", 0, 0.5, 0.5], ["Pd", "2f", 0, 0.5, 0], ["Pd", "8r", 0.2499, 0.2499, 0.2439], ["Cu", "1c", 0.5, 0.5, 0]], "relaxed_in": "r²SCAN", "starting_structure": "a calculated one from the Alexandria database"}, "values": {"magnetic_order": "ferromagnetic", "kind_of_order_is_decided_in_this_method": true, "net_moment_μB_per_formula_unit": 0.85, "magnetisation_T": 0.042, "site_moments_μB": {"Cr": 3.23, "Pd1": -0.08, "Pd2": -0.26, "Pd3": -0.23, "Pd4": -0.17, "Pd5": -0.21}, "spin_polarisation_at_fermi_level_percent": 42, "list_of_orders": [{"order": "parallel spins", "energy_meV_per_magnetic_atom": 0}, {"order": "spins opposed in none of the Cr–Cr pairs at 5.51 Å and half at 7.74 Å", "energy_meV_per_magnetic_atom": 13.1}, {"order": "spins opposed in none of the Cr–Cr pairs at 5.51 Å and all at 7.74 Å", "energy_meV_per_magnetic_atom": 23}, {"order": "spins opposed in all of the Cr–Cr pairs at 5.51 Å and all at 7.74 Å", "energy_meV_per_magnetic_atom": 33}]}, "ground_state": {"method": "r²SCAN", "program": "dft", "energy_above_hull_meV_per_atom": 5}, "notes_on_the_results": {"notes": ["By their coarse meshes of k-points, the list's energies can be several meV off.", "The opposed moments on Pd are too small to count in the order's name, and over 0.5 μB they would make it ferrimagnetic.", "This is the lowest state found from seven collinear starts. The list's distances and energies, per Cr, are from rougher runs with fewer k-points, on the structure relaxed from parallel spins. With the two compared states relaxed and with the full k-points, the best other state of short period (spins opposed in none of the pairs at 5.51 Å and all at 7.74 Å) lies 29 meV per Cr higher. An order that turns over less often, as with two layers up and two down, or unevenly, as with one spin in four, lies closer to parallel spins, at +17.0 meV per Cr with the full k-points, but isn't counted as the best other state. The list leaves out further states, from +46 up."]}}